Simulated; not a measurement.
{"step": "TiCl4* → TiCl3* + Cl*", "covered_by": "C2H5*, 9 in the cell, or 6.6 a nm²", "face": "γ-TiAl(110)", "about": "Part of a network of reactions for the thermal atomic layer deposition of TiAl on itself. The slab was cut from the crystal at rev-vdW-DF2's lattice (a = 2.808, c = 4.064 Å), and is 8.4 Å thick, with its lowest 57% of atoms held and Al outermost. Its indices are those of the usual four-atom cell, whose a is √2 times that one. In rev-vdW-DF2 it had the lowest surface energy, by only 1 to 3%, of 8 endings of 5 low-index faces that aren't polar, each in its smallest cell, at chemical potentials midway between those of the film's equilibria with its two neighbouring solids. In rev-vdW-DF2's tests of this slab with Cl, CO and an adatom, a finer k-mesh than the energies' moved an energy of adsorption by up to 0.02 eV (1.3%), a wider cell (where the site was the same) by 0.02 eV (1.4%), and more held layers by 0.09 eV (6.0%), where the percentages are of those energies' mean size. The film is taken to be this form of the crystal, though it may grow in another, or be amorphous. The clean slab has no moment in rev-vdW-DF2, but r²SCAN+rVV10 has a magnetic state that is 5 meV an atom lower, which isn't used.", "method": "Plane-wave PAW DFT in our DFT code. rev-vdW-DF2 made the structures and vibrations, from starts that learned potentials proposed, and r²SCAN+rVV10, optB88-vdW and RPBE are single points on those structures. optB88-vdW is close kin to rev-vdW-DF2, so their agreement shows little. RPBE has no dispersion, so it binds large fragments too weakly, to the slab and to each other. A star marks what is adsorbed. Energies are electronic, with no zero-point energy unless they say so. PET-MAD ran with D3 dispersion. The slab is Al48Ti36, with its lowest 48 atoms held, in a cell of 1.37 nm² by 30 Å, with a dipole correction. Its k-mesh is 2×2 shifted for structures and 3×3 for energies, which are extrapolated from a Gaussian smearing of 0.2 eV. Each energy had a search for lower electronic states. rev-vdW-DF2's also tested for a magnet, and the other methods have spin only where it found one. In a bond or a structure the slab's atoms are marked (s) and the layer's (l), and z is from the slab's highest atom under the layer alone. Atoms count as bonded within 1.22 times the sum of their covalent radii plus 0.1 Å, and hollows of different stacking aren't told apart. Wavenumbers are with the slab held still, so by the reduced mass the stretch of a bond to one of its atoms is too low, by up to about half where that atom is much the lighter. The layer is held still too, so the stretch of a heavy atom's bond to one of its light atoms can be several times too low. The layer's copies are spectators, and whatever the equation names is added to them. Every structure has that same count, which stay whole on the slab but are arranged anew, and its energy is taken against the layer alone, as its own search arranged it, which needn't be the lowest way. What is added can squeeze the spectators into the rest of a small cell, which can cost more than on a wide face at this coverage. Only a metal atom that is added, bare or in a complex, may bond to spectators, and not if one of its ligands is their like. Any other bond to one counts as another species, and so as another step. Whether such a layer would form, or last at a process's temperature, isn't tested here. Each reactant and product is at its lowest found, in a cell of its own with the whole layer. But TiCl4* was sought by landing the free molecule, so a lower form may lie behind a barrier. A path may pass through such a form, and the values still count from the given one.", "the_layer_alone_in_rev-vdW-DF2": {"copies_by_their_bonds": {"C to 1 Al": 7, "C to 1 Al and 2 Ti; H to 1 Ti (×2)": 2}, "it_rebuilds_the_face": "It moves atoms of the slab by up to about 1.4 Å."}, "search": "The learned potential PET-MAD began 18 scans and 40 guesses with the bonds half made, tried tops in 64 further arrangements of the spectators, and refined the lowest. Another search began from a low pose of TiCl4* that DFT had relaxed. DFT tried only the lowest few paths, and a lower one may exist. Moves between sites, of the spectators too, are taken to be faster than the step.", "known_errors": ["Against 15 barriers of small molecules on Ru, Rh, Ir and NiAl, derived from measurements (three are those of functionals that match molecular beams, one of them RPBE), the mean absolute error was 0.41 eV (46% of the mean size) in rev-vdW-DF2, 0.50 (55%) in r²SCAN+rVV10, 0.35 (39%) in optB88-vdW and 0.16 (18%) in RPBE. On average rev-vdW-DF2 put the 7 from the gas 0.56 eV (77%) too low, the 5 splittings on the surface 0.29 eV (31%) too low and the 3 recombinations 0.28 eV (22%) too high. In rev-vdW-DF2, 29 differences between them of over 0.2 eV (0.87 on average) were 58% off, and 86% had the right sign. So rev-vdW-DF2 missed our pass mark (0.2 eV and 25%, with differences under 50% off and 85% right in sign). RPBE met it. Trends between faces are barely tested. No measured case had a halogen, a precursor or a large ligand, or was on Mo or a silicide.", "In all 26 whole reactions that were checked against tabulated enthalpies (of metal halides, carbonyls and RuO₄), all four methods put the way from the gaseous precursor to the film too far uphill, by a mean 1.6 to 1.9 eV a molecule (47% to 57% of the mean size). Their spread doesn't show this error, and how it's shared among the steps is unknown.", "That check is of clean faces. Among spectators only two values were checked, water's binding among O on Ru and CO's barrier to burning among O on Rh (with 0.44 of a layer, against the measured 0.5), and the mean absolute error was 0.18 eV (20% of the mean size) in rev-vdW-DF2, 0.33 (37%) in r²SCAN+rVV10, 0.18 (21%) in optB88-vdW and 0.27 (30%) in RPBE. These are too few for a pass.", "A lower arrangement may exist. A fragment that is no step's reactant has seldom had such a start.", "Of 161 random states and tops on covered faces, a search twice as long from another seed found one lower by over 0.1 eV for 29 (18%), by 1.12 eV at most, and only a higher one for 25. It found one for 1 of the 2 that had none.", "In 14 random cases with no spin in the narrower cells, VASP's r²SCAN+rVV10 gave the saddles' heights over their two ends within 0.008 eV of this program's on average (1.0% of their mean size), and 0.04 eV at worst."], "outcome": "The top is a saddle that was converged on DFT's forces, with a negative curvature along its mode. DFT relaxations from its two sides gave the structures before and after it. Those could stop at 0.05 eV/Å, so either may be a shelf and no true minimum.", "top_above_the_reactants_eV": {"covered": {"rev-vdW-DF2": 1.76, "RPBE": 2.46}, "clean": {"rev-vdW-DF2": 0.58, "r²SCAN+rVV10": 0.66, "optB88-vdW": 0.57, "RPBE": 0.47}}, "top_above_the_free_molecule_eV": {"covered": {"rev-vdW-DF2": 1.2, "optB88-vdW": 1.05, "RPBE": 2.64, "signs": "agree"}, "clean": {"rev-vdW-DF2": -1.87, "r²SCAN+rVV10": -1.97, "optB88-vdW": -1.93, "RPBE": -0.81}}, "rise_of_the_top_from_the_clean_face_eV": {"rev-vdW-DF2": 3.07, "optB88-vdW": 2.98, "RPBE": 3.44, "range": "0.46 eV, 15% of their mean size (0.09 eV without RPBE)", "signs": "agree"}, "rates": {"about": "By transition-state theory, at kT/h over the highest in free energy of the top and the two sides, with no tunnelling, diffusion or count of equivalent paths. Where two fragments meet, a constant is per site, and is to be multiplied by both coverages. The adsorbate's atoms vibrate harmonically on a rigid slab, with imaginary modes and those under 50 cm⁻¹ raised to that, which understates the entropy of what is loosely bound. They leave out the layer's own vibrations and the entropy of its arrangements. The products apart have no energy here, so no rise to them is counted.", "°C": [200, 300, 400], "forward": {"rev-vdW-DF2_zero_point_change_to_the_top_eV": -0.02, "rev-vdW-DF2_prefactor_over_the_top_at_300_°C_per_s": "4.0e+12", "log10_rate_constant_per_s": {"rev-vdW-DF2": [-5.9, -2.7, -0.4], "r²SCAN+rVV10": [-6.3, -3.0, -0.7], "optB88-vdW": [-6.3, -3.0, -0.7], "RPBE": [-13.5, -8.9, -5.7], "range": [7.6, 6.2, 5.3], "range_without_RPBE": [0.4, 0.3, 0.3]}}, "from_the_gas": {"about": "Of an ideal gas that is trapped at every collision, and then either leaves or takes this step, on 15 sites a nm². It assumes a free way to where the path begins, which may be a ready hole in the layer, so the real chance may be orders of magnitude lower.", "collisions_per_site_and_s_at_10_Pa": [5900.0, 5300.0, 4900.0], "log10_chance_per_collision_if_the_way_in_is_free": {"rev-vdW-DF2": [-16.3, -13.8, -12.1], "r²SCAN+rVV10": [-16.5, -14.0, -12.3], "optB88-vdW": [-14.7, -12.5, -11.0], "RPBE": [-31.6, -26.5, -22.8], "range_without_RPBE": [1.5, 1.3]}}}, "in_rev-vdW-DF2": {"apart": {"TiCl4*": "it lies clear of the slab"}, "along_the_path": {"before": {"eV_against_the_top_on_the_structures_mesh": -1.57, "parting_Ti1–Cl2_Å": 2.21, "bonded": "it lies clear of the slab"}, "top": {"eV_against_the_top_on_the_structures_mesh": 0.0, "parting_Ti1–Cl2_Å": 4.39, "bonded": "Cl to 1 Al"}, "after": {"eV_against_the_top_on_the_structures_mesh": -0.09, "parting_Ti1–Cl2_Å": 5.14, "bonded": "Cl to 1 Al and 2 Ti"}}, "at_the_top": {"bonds_to_the_slab_Å": {"Cl2–Al(s)": [2.23]}, "own_bonds_Å": {"Ti1–Cl3": 2.21, "Ti1–Cl4": 2.21, "Ti1–Cl5": 2.22}, "bader_charge_e": -0.92, "bader_charges_e": {"Ti1": 1.61, "Cl2": -0.79, "Cl3": -0.57, "Cl4": -0.58, "Cl5": -0.59}, "work_function_eV": {"the_layer_alone": 4.17, "with_it": 4.48}, "moment_of_the_cell_μB": 1.15, "wavenumbers_cm-1": "15 22 23 40 42 48 79 91 93 95 165 255 327 458 468", "to_the_nearest_spectators_Å": ["Cl2–H(l) 2.40", "Cl2–H(l) 2.61", "Cl2–H(l) 2.67"], "structure_Å": "Ti1 0.00 0.00 4.82; Cl2 -1.00 1.76 0.92; Cl3 -0.14 2.20 4.68; Cl4 -1.78 -1.24 5.21; Cl5 1.91 -1.02 4.33; Al(s) 0.44 1.55 -0.76; H(l) -0.25 3.81 1.92; H(l) -2.10 -0.37 -0.12; H(l) -2.59 3.13 2.57"}}, "notes": ["TiCl4* is bound differently on the clean face (Ti to 4 Al and 1 Ti; Cl to 1 Al (×4)), so the two faces' values are of unlike states.", "The two faces' tops are bound in unlike ways, so their difference includes a change of path.", "In RPBE the reactant lies above the free molecule at this structure, so barriers and rates from that state mean little there."], "doubts": ["Some of these results are doubtful; see the notes after them."], "notes_on_the_results": {"doubts": ["TiCl4*, with the layer, moves an atom of the slab by about 1.38 Å, so it doesn't simply lie on the face as that was cut.", "TiCl4* has a moment, but r²SCAN+rVV10 would make the whole slab a magnet. So that method ran without spin, and its energy includes rev-vdW-DF2's change with spin, of -0.01 eV.", "TiCl4* has a moment in RPBE that differs from rev-vdW-DF2's by over 2 μB, so that energy may include the slab's own magnetism.", "TiCl4* had the program's warning on its electronic state: unconfirmed state.", "In rev-vdW-DF2 1 of 5 starts of TiCl4* didn't stay as they were. The lowest of those moved an atom of the surface by 2.9 Å, 0.33 eV above the given state.", "On a rigid slab the saddle has no imaginary mode, so its lowest one is left out of the rates.", "The top, with the layer, moves an atom of the slab by about 1.35 Å, so it doesn't simply lie on the face as that was cut.", "The top has a moment, but r²SCAN+rVV10 would make the whole slab a magnet. So that method ran without spin, and its energy includes rev-vdW-DF2's change with spin, of -0.32 eV."]}, "run_times": ["a search for a fragment's layers with the learned potential PET-MAD (182 atoms): 8,131 s on 16 vCPUs (AMD EPYC).", "anneals by molecular dynamics, and relaxations with a learned potential, and not DFT (147 atoms): 135 s on one shared H100.", "relaxations with a learned potential, and not DFT (147 atoms): 2 s on one shared H100.", "rev-vdW-DF2 relaxation of a slab in our DFT code, 5 runs (147 atoms): 276 to 333 s each on 16 vCPUs (AMD EPYC, Intel Xeon).", "rev-vdW-DF2 single point on a slab in our DFT code, with a search for lower electronic states, 4 runs (147 to 152 atoms): 71 to 575 s each on 16 vCPUs (AMD EPYC, Intel Xeon).", "a search for a fragment's poses with the learned potential PET-MAD (89 atoms): 2,151 s on 16 vCPUs (Intel Xeon).", "a search for a step's saddles with the learned potential PET-MAD, 3 runs (89 to 152 atoms): 1,074 to 5,396 s each on 16 vCPUs (Intel Xeon).", "a search for a fragment's poses among spectators with the learned potential PET-MAD (152 atoms): 5,203 s on 16 vCPUs (Intel Xeon).", "rev-vdW-DF2 search for a saddle and its ends in our DFT code, with the learned potential PET-MAD choosing the steps, 2 runs (152 atoms): 2,441 to 6,499 s each on 16 vCPUs (Intel Xeon).", "r²SCAN+rVV10 single point on a slab in our DFT code, with a search for lower electronic states, 2 runs (147 to 152 atoms): 363 to 487 s each on 16 vCPUs (Intel Xeon).", "optB88-vdW single point on a slab in our DFT code, with a search for lower electronic states (147 atoms): 160 s on 16 vCPUs (Intel Xeon).", "RPBE single point on a slab in our DFT code, with a search for lower electronic states (147 atoms): 67 s on 16 vCPUs (Intel Xeon).", "rev-vdW-DF2 single point on a slab in our DFT code, with a search for lower electronic states (152 atoms): 206 s on 32 vCPUs (AMD EPYC).", "optB88-vdW single point on a slab in our DFT code, with a search for lower electronic states (152 atoms): 279 s on 32 vCPUs (AMD EPYC).", "RPBE single point on a slab in our DFT code, with a search for lower electronic states (152 atoms): 1,295 s on 32 vCPUs (Intel Xeon).", "rev-vdW-DF2 force constants of an adsorbate by finite differences in our DFT code (152 atoms): 1,321 s on 16 vCPUs (Intel Xeon)."]}